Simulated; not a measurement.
{"series": "Adsorption of the hydrides of Si, P, S and Cl on bare β-Ga₂O₃(010), beyond DFT", "what_changes": "the element", "about": "These values are gathered from the members' own records, and the series may have further members that aren't given here. A pair of members is compared in the methods that have both. The methods disagree on it if two put it in opposite orders, each by more than any stated margin, and it's otherwise too close to tell if one is within that margin. Signs are counted likewise. A percentage is null where the mean size is within the margin. Agreement between methods doesn't show that they're right.", "quantities": [{"quantity": "adsorption energy, in eV", "methods_and_checks": ["Plane-wave PAW DFT, with one adsorbate in a periodic slab's cell. A learned potential proposed the poses, r²SCAN+rVV10 relaxed the best, and the other functionals took its lowest structure, which they relaxed again on metals and left as it was elsewhere, so another form may be lower in them. Each value is for the lowest structure found in which the adsorbate stays whole, counted from the clean slab and the free adsorbate, and is negative for binding. A member that reacted in every start, or in effect in its lowest structure, is missing. Reactions weren't searched for and no barrier was calculated, so a member with no remark on a lower product may be only metastable too. Members can also differ in their cell, as each one's coverage shows, and unlike surfaces in their slab's thickness and in how fully they're ended. The methods beyond DFT are single points on r²SCAN+rVV10's structures. The RPA takes the whole slab and PBEsol's orbitals, and rSE adds renormalised single excitations. A CCSD(T)-corrected value is RPA+rSE's on the slab, or failing that r²SCAN+rVV10's, plus CCSD(T)'s difference from it on a capped cluster."], "members": [{"member": "SiH4", "note": "0.7 per nm²; Si bonded to the surface's O at 1.82 Å, with 2 Si–H bonds much stretched; counted from a metastable form of the clean slab; the search also met a lower product of a reaction, at -2.41 eV in r²SCAN+rVV10; in r²SCAN+rVV10 its class is unchecked against measurements; its own record has a doubt; in RPA+rSE its class is unchecked against measurements", "RPA+rSE": -1.21, "RPA": -1.07, "r²SCAN+rVV10": -1.54, "rev-vdW-DF2": -1.18, "RPBE-D3": -0.95, "HSE06-D3": -1.6, "ωB97M-V": -1.42}, {"member": "H2S", "note": "0.7 per nm²; S bonded to the surface's Ga at 2.44 Å, hydrogen-bonded; counted from a metastable form of the clean slab; the search also met a lower product of a reaction, at -2.76 eV in r²SCAN+rVV10; in r²SCAN+rVV10 its class is unchecked against measurements; in RPA+rSE its class passed our check against measurements", "RPA+rSE": -0.92, "RPA": -0.75, "r²SCAN+rVV10": -1.07, "rev-vdW-DF2": -0.95, "RPBE-D3": -0.84, "HSE06-D3": -1.05, "ωB97M-V": -0.9}, {"member": "HCl", "note": "0.7 per nm²; Cl partly bonded to the surface's Ga at 2.72 Å; counted from a metastable form of the clean slab; the search also met a lower product of a reaction, at -2.92 eV in r²SCAN+rVV10; in r²SCAN+rVV10 its class is unchecked against measurements; in RPA+rSE its class is unchecked against measurements", "RPA+rSE": -0.34, "RPA": -0.22, "r²SCAN+rVV10": -0.39, "rev-vdW-DF2": -0.29, "RPBE-D3": -0.21, "HSE06-D3": -0.33, "ωB97M-V": -0.35}], "agreement": {"margin": 0.05, "all methods": {"on_each_member's_sign": {"agree": 3, "disagree": 0}, "on_each_pair's_order": {"agree": 3, "disagree": 0}}, "RPA against RPA+rSE": {"on_each_member's_sign": {"agree": 3, "disagree": 0}, "on_each_pair's_order": {"agree": 3, "disagree": 0}, "mean_difference": 0.143, "mean_absolute_difference_as_percent_of_the_mean_size": 17.4, "mean_absolute_difference_in_changes_between_members_as_percent_of_their_mean_size": 5.7}, "r²SCAN+rVV10 against RPA+rSE": {"on_each_member's_sign": {"agree": 3, "disagree": 0}, "on_each_pair's_order": {"agree": 3, "disagree": 0}, "mean_difference": -0.177, "mean_absolute_difference_as_percent_of_the_mean_size": 21.5, "mean_absolute_difference_in_changes_between_members_as_percent_of_their_mean_size": 32.2}, "rev-vdW-DF2 against RPA+rSE": {"on_each_member's_sign": {"agree": 3, "disagree": 0}, "on_each_pair's_order": {"agree": 3, "disagree": 0}, "mean_difference": 0.0167, "mean_absolute_difference_as_percent_of_the_mean_size": 4.5, "mean_absolute_difference_in_changes_between_members_as_percent_of_their_mean_size": 9.2}, "RPBE-D3 against RPA+rSE": {"on_each_member's_sign": {"agree": 3, "disagree": 0}, "on_each_pair's_order": {"agree": 3, "disagree": 0}, "mean_difference": 0.157, "mean_absolute_difference_as_percent_of_the_mean_size": 19.0, "mean_absolute_difference_in_changes_between_members_as_percent_of_their_mean_size": 20.7}, "HSE06-D3 against RPA+rSE": {"on_each_member's_sign": {"agree": 3, "disagree": 0}, "on_each_pair's_order": {"agree": 3, "disagree": 0}, "mean_difference": -0.17, "mean_absolute_difference_as_percent_of_the_mean_size": 21.5, "mean_absolute_difference_in_changes_between_members_as_percent_of_their_mean_size": 46.0}, "ωB97M-V against RPA+rSE": {"on_each_member's_sign": {"agree": 3, "disagree": 0}, "on_each_pair's_order": {"agree": 3, "disagree": 0}, "mean_difference": -0.0667, "mean_absolute_difference_as_percent_of_the_mean_size": 9.7, "mean_absolute_difference_in_changes_between_members_as_percent_of_their_mean_size": 26.4}}}]}